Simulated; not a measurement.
{"series": "Ions by the loss of Ph from SiPhClₙ, in the gas", "what_changes": "the number of Cl ligands, n", "about": "These values are gathered from the members' own records, and the series may have further members that aren't given here. A pair of members is compared in the methods that have both. The methods disagree on it if two put it in opposite orders, each by more than any stated margin, and it's otherwise too close to tell if one is within that margin. Signs are counted likewise. A percentage is null where the mean size is within the margin. Agreement between methods doesn't show that they're right.", "quantities": [{"quantity": "the threshold at 0 K of dissociative attachment, with the electron on what is lost, in eV", "methods_and_checks": ["A threshold is the least energy that an electron has to bring for the parts at rest, with no barrier or resonance calculated, and a negative one means that the step gives out energy. Single points in PySCF, in a triple-zeta basis with diffuse functions (quadruple zeta for CCSD(T)), on ωB97X-D3(BJ) structures, with a shared spin–orbit shift and, unless the value is vertical, zero-point energy. A member may never have been made. Each ion has the lowest form that any start reached. Other isomers weren't searched for, and may lie lower. Thresholds of attachment aren't checked against measurements."], "members": [{"member": "e⁻ + SiPh → Si + Ph⁻", "ωB97M-V": 2.46, "PBE0-D3(BJ)": 2.61, "r²SCAN-D4": 2.53, "B2GP-PLYP-D3(BJ)": 2.54, "CCSD(T)": 2.42}, {"member": "e⁻ + SiPhCl2 → SiCl2 + Ph⁻", "ωB97M-V": 1.21, "PBE0-D3(BJ)": 1.67, "r²SCAN-D4": 1.69, "B2GP-PLYP-D3(BJ)": 1.52, "CCSD(T)": 1.36}, {"member": "e⁻ + SiPhCl3 → SiCl3 + Ph⁻", "ωB97M-V": 3.33, "PBE0-D3(BJ)": 3.3, "r²SCAN-D4": 3.15, "B2GP-PLYP-D3(BJ)": 3.37, "CCSD(T)": 3.33}], "agreement": {"margin": 0.05, "all methods": {"on_each_member's_sign": {"agree": 3, "disagree": 0}, "on_each_pair's_order": {"agree": 3, "disagree": 0}}, "PBE0-D3(BJ) against ωB97M-V": {"on_each_member's_sign": {"agree": 3, "disagree": 0}, "on_each_pair's_order": {"agree": 3, "disagree": 0}, "mean_difference": 0.193, "mean_absolute_difference_as_percent_of_the_mean_size": 9.1, "mean_absolute_difference_in_changes_between_members_as_percent_of_their_mean_size": 23.1}, "r²SCAN-D4 against ωB97M-V": {"on_each_member's_sign": {"agree": 3, "disagree": 0}, "on_each_pair's_order": {"agree": 3, "disagree": 0}, "mean_difference": 0.123, "mean_absolute_difference_as_percent_of_the_mean_size": 10.4, "mean_absolute_difference_in_changes_between_members_as_percent_of_their_mean_size": 31.1}, "B2GP-PLYP-D3(BJ) against ωB97M-V": {"on_each_member's_sign": {"agree": 3, "disagree": 0}, "on_each_pair's_order": {"agree": 3, "disagree": 0}, "mean_difference": 0.143, "mean_absolute_difference_as_percent_of_the_mean_size": 6.1, "mean_absolute_difference_in_changes_between_members_as_percent_of_their_mean_size": 12.7}, "CCSD(T) against ωB97M-V": {"on_each_member's_sign": {"agree": 3, "disagree": 0}, "on_each_pair's_order": {"agree": 3, "disagree": 0}, "mean_difference": 0.0367, "mean_absolute_difference_as_percent_of_the_mean_size": 2.7, "mean_absolute_difference_in_changes_between_members_as_percent_of_their_mean_size": 9.0}}}, {"quantity": "the threshold at 0 K of dissociative ionisation, in eV", "methods_and_checks": ["A threshold is the least energy that an electron has to bring for the parts at rest, with no barrier or resonance calculated, and a negative one means that the step gives out energy. Single points in PySCF, in a triple-zeta basis with diffuse functions (quadruple zeta for CCSD(T)), on ωB97X-D3(BJ) structures, with a shared spin–orbit shift and, unless the value is vertical, zero-point energy. A member may never have been made. Each ion has the lowest form that any start reached. Other isomers weren't searched for, and may lie lower. The check that follows covers only the members that are marked as within it. On 16 measured thresholds of dissociative ionisation (of halomethanes, three hydrides and three carbonyls), ωB97M-V is off by a mean of 0.25 eV (2.1%), which passes the limit of 3% that was set beforehand, as do its trends."], "members": [{"member": "e⁻ + SiPh → Si⁺ + Ph + 2 e⁻", "ωB97M-V": 11.48, "PBE0-D3(BJ)": 11.72, "r²SCAN-D4": 11.67, "B2GP-PLYP-D3(BJ)": 11.6, "CCSD(T)": 11.65}, {"member": "e⁻ + SiPhCl2 → SiCl2⁺ + Ph + 2 e⁻", "ωB97M-V": 11.96, "PBE0-D3(BJ)": 12.04, "r²SCAN-D4": 11.88, "B2GP-PLYP-D3(BJ)": 12.08, "CCSD(T)": 12.11}, {"member": "e⁻ + SiPhCl3 → SiCl3⁺ + Ph + 2 e⁻", "ωB97M-V": 12.2, "PBE0-D3(BJ)": 12.17, "r²SCAN-D4": 11.99, "B2GP-PLYP-D3(BJ)": 12.26, "CCSD(T)": 12.28}], "agreement": {"margin": 0.05, "all methods": {"on_each_member's_sign": {"agree": 3, "disagree": 0}, "on_each_pair's_order": {"agree": 3, "disagree": 0}}, "PBE0-D3(BJ) against ωB97M-V": {"on_each_member's_sign": {"agree": 3, "disagree": 0}, "on_each_pair's_order": {"agree": 3, "disagree": 0}, "mean_difference": 0.0967, "mean_absolute_difference_as_percent_of_the_mean_size": 1.0, "mean_absolute_difference_in_changes_between_members_as_percent_of_their_mean_size": 37.5}, "r²SCAN-D4 against ωB97M-V": {"on_each_member's_sign": {"agree": 3, "disagree": 0}, "on_each_pair's_order": {"agree": 3, "disagree": 0}, "mean_difference": -0.0333, "mean_absolute_difference_as_percent_of_the_mean_size": 1.3, "mean_absolute_difference_in_changes_between_members_as_percent_of_their_mean_size": 55.6}, "B2GP-PLYP-D3(BJ) against ωB97M-V": {"on_each_member's_sign": {"agree": 3, "disagree": 0}, "on_each_pair's_order": {"agree": 3, "disagree": 0}, "mean_difference": 0.1, "mean_absolute_difference_as_percent_of_the_mean_size": 0.8, "mean_absolute_difference_in_changes_between_members_as_percent_of_their_mean_size": 8.3}, "CCSD(T) against ωB97M-V": {"on_each_member's_sign": {"agree": 3, "disagree": 0}, "on_each_pair's_order": {"agree": 3, "disagree": 0}, "mean_difference": 0.133, "mean_absolute_difference_as_percent_of_the_mean_size": 1.1, "mean_absolute_difference_in_changes_between_members_as_percent_of_their_mean_size": 12.5}}}, {"quantity": "the threshold at 0 K of dissociative attachment, with the electron on what remains, in eV", "methods_and_checks": ["A threshold is the least energy that an electron has to bring for the parts at rest, with no barrier or resonance calculated, and a negative one means that the step gives out energy. Single points in PySCF, in a triple-zeta basis with diffuse functions (quadruple zeta for CCSD(T)), on ωB97X-D3(BJ) structures, with a shared spin–orbit shift and, unless the value is vertical, zero-point energy. A member may never have been made. Each ion has the lowest form that any start reached. Other isomers weren't searched for, and may lie lower. Thresholds of attachment aren't checked against measurements."], "members": [{"member": "e⁻ + SiPh → Si⁻ + Ph", "ωB97M-V": 2.3, "PBE0-D3(BJ)": 2.09, "r²SCAN-D4": 1.86, "B2GP-PLYP-D3(BJ)": 2.35, "CCSD(T)": 2.13}, {"member": "e⁻ + SiPhCl2 → SiCl2⁻ + Ph", "ωB97M-V": 1.26, "PBE0-D3(BJ)": 1.28, "r²SCAN-D4": 1.2, "B2GP-PLYP-D3(BJ)": 1.41, "CCSD(T)": 1.32}, {"member": "e⁻ + SiPhCl3 → SiCl3⁻ + Ph", "ωB97M-V": 1.42, "PBE0-D3(BJ)": 1.42, "r²SCAN-D4": 1.32, "B2GP-PLYP-D3(BJ)": 1.58, "CCSD(T)": 1.54}], "agreement": {"margin": 0.05, "all methods": {"on_each_member's_sign": {"agree": 3, "disagree": 0}, "on_each_pair's_order": {"agree": 3, "disagree": 0}}, "PBE0-D3(BJ) against ωB97M-V": {"on_each_member's_sign": {"agree": 3, "disagree": 0}, "on_each_pair's_order": {"agree": 3, "disagree": 0}, "mean_difference": -0.0633, "mean_absolute_difference_as_percent_of_the_mean_size": 4.6, "mean_absolute_difference_in_changes_between_members_as_percent_of_their_mean_size": 22.1}, "r²SCAN-D4 against ωB97M-V": {"on_each_member's_sign": {"agree": 3, "disagree": 0}, "on_each_pair's_order": {"agree": 3, "disagree": 0}, "mean_difference": -0.2, "mean_absolute_difference_as_percent_of_the_mean_size": 12.0, "mean_absolute_difference_in_changes_between_members_as_percent_of_their_mean_size": 36.5}, "B2GP-PLYP-D3(BJ) against ωB97M-V": {"on_each_member's_sign": {"agree": 3, "disagree": 0}, "on_each_pair's_order": {"agree": 3, "disagree": 0}, "mean_difference": 0.12, "mean_absolute_difference_as_percent_of_the_mean_size": 7.2, "mean_absolute_difference_in_changes_between_members_as_percent_of_their_mean_size": 10.6}, "CCSD(T) against ωB97M-V": {"on_each_member's_sign": {"agree": 3, "disagree": 0}, "on_each_pair's_order": {"agree": 3, "disagree": 0}, "mean_difference": 0.00333, "mean_absolute_difference_as_percent_of_the_mean_size": 7.0, "mean_absolute_difference_in_changes_between_members_as_percent_of_their_mean_size": 27.9}}}]}